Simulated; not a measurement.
{"formula": "V2RuGe", "space_group": "Ama2", "property": "magnetic moments under pressure", "method": {"name": "r²SCAN, from cells of slightly less and more volume with the shape and atoms relaxed, at 0 K", "program": "dft", "known_error": "In our tests of r²SCAN on three strongly magnetic metals, the net moment's fall with pressure was within 12% of the measured one in two of them, but three times too small in YFe₂, and in 29 crystals whose d ln m/d ln V was 1 or more, another meta-GGA found no magnetic order in half, and typically differed by a factor of two in the rest."}, "caution": "The crystal's structure or ground state is in some doubt; see the notes after the results.", "values": {"log_moment_slope_with_log_volume": 10.0, "hydrostatic_bulk_modulus_GPa": 222}, "structure": {"cell": {"a": 4.673, "b": 6.759, "c": 6.72}, "sites": [["V", "4a", 0, 0, 0], ["V", "4b", 0.25, 0.1169, 0.3761], ["Ru", "4b", 0.25, 0.3686, 0.1237], ["Ge", "4b", 0.25, 0.251, 0.7464]], "relaxed_in": "r²SCAN", "starting_structure": "a calculated one, made by putting other elements into a structure from the Materials Project or the Crystallography Open Database and relaxing it with the learned potential PET-OMat"}, "ground_state": {"method": "r²SCAN", "program": "dft", "energy_above_hull_meV_per_atom": 14, "magnetic_order": "antiferromagnetic", "kind_of_order_is_decided_in_this_method": false}, "notes_on_the_results": {"notes": ["With 2% less and more volume (steps of 0.02 in ln V), and the shape and atoms relaxed, in the same magnetic order, the pressure changes by +4.65 and −4.24 GPa, which is a bulk modulus of 222 GPa. Each 1% of volume changes a by 0.36%, b by 0.33% and c by 0.32%.", "The integral of the spin density's size, which is 0.16 μB per atom, changes by −20.69% when squeezed and by +19.38% when stretched, so d ln m/d ln V is 10.02.", "The remaining notes are on the crystal's structure and ground state.", "The magnetic order is undecided, since the lowest states are too close to rank with confidence. DFT often gives a metal weak moments that the real one lacks, so this one's may not be real."]}, "run_times": {"this_property": ["r²SCAN relaxation in a fixed cell, 6 runs (8 atoms, 864 k-points, spin-polarised): from 47 s (1 step) to 81 s (3 steps) on 16 vCPUs (AMD EPYC), summing to 6.8 min."]}}